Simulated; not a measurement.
{"formula": "C12H12AgN3O5", "space_group": "P-1", "property": "spin–orbit splittings at the band edges", "method": {"name": "r²SCAN with spin–orbit coupling", "program": "dft", "known_error": "In our tests on 11 semiconductors with no atom heavier than tellurium, r²SCAN's split-off energies were typically 5% under the measured ones (in Carrier and Wei, arXiv:cond-mat/0403409), while its gaps are usually too narrow, and its spin splittings have had only one test against measurement (Sakano et al., arXiv:1205.3005)."}, "notes": ["The bands, and so the gap, were made self-consistent with spin–orbit coupling, with no atom moved.", "The crystal has an inversion, which with time reversal keeps every level twofold, so no band's spins are split.", "Coordinates of k are in the reciprocal axes of the conventional cell.", "The remaining notes are on the crystal's structure and ground state.", "r²SCAN+rVV10 puts Cu's and Ag's filled d levels too high, so such a compound's gap is typically 0.6 to 1.1 eV too narrow, and can close."], "caution": "The crystal's structure or ground state is in some doubt; see the notes after the results.", "values": {"r²SCAN_gap_without_the_coupling_eV": 2.24, "r²SCAN_gap_with_the_coupling_eV": 2.21, "valence_top_at": "zone-boundary point k = (0.5, 0, 0)", "conduction_bottom_at": "zone-boundary point k = (0, 0.5, 0.5)", "valence_spin_splitting_meV": 0, "valence_spin_splitting_coefficient_α_eV_Å": 0, "conduction_spin_splitting_meV": 0, "conduction_spin_splitting_coefficient_α_eV_Å": 0}, "structure": {"cell": {"a": 6.6, "b": 8.519, "c": 11.607, "alpha": 74.53, "beta": 87.52, "gamma": 74.9}, "sites": [["Ag", "2i", 0.2003, 0.0258, 0.3654], ["C", "2i", -0.0135, -0.0091, 0.1218], ["C", "2i", 0.0488, 0.633, 0.531], ["C", "2i", 0.0771, 0.4585, 0.3954], ["C", "2i", 0.1252, 0.5921, 0.4271], ["C", "2i", 0.1513, 0.4188, 0.2836], ["C", "2i", 0.1906, 0.936, 0.9522], ["C", "2i", 0.1789, 0.9266, 0.0744], ["C", "2i", 0.2077, 0.3158, 0.1255], ["C", "2i", 0.3066, 0.4645, 0.106], ["C", "2i", 0.3127, 0.3292, 0.7995], ["C", "2i", 0.3672, 0.8478, 0.1513], ["C", "2i", 0.394, 0.243, 0.6999], ["O", "2i", 0.179, 0.9843, 0.574], ["O", "2i", 0.2441, 0.5292, 0.2096], ["O", "2i", 0.3748, 0.8251, 0.7289], ["O", "2i", 0.4724, 0.8084, 0.5503], ["O", "2i", 0.4712, 0.2474, 0.8952], ["N", "2i", 0.1266, 0.2957, 0.2467], ["N", "2i", 0.3456, 0.8702, 0.6189], ["N", "2i", 0.3934, 0.8588, 0.2574], ["H", "2i", -0.0273, -0.0161, 0.2164], ["H", "2i", 0.0861, 0.7367, 0.5552], ["H", "2i", 0.0782, 0.339, 0.0621], ["H", "2i", 0.2218, 0.6642, 0.3703], ["H", "2i", 0.2482, 0.5674, 0.0267], ["H", "2i", 0.1634, 0.3084, 0.835], ["H", "2i", 0.3382, 0.887, 0.914], ["H", "2i", 0.3051, 0.4638, 0.7745], ["H", "2i", 0.3005, 0.1607, 0.686], ["H", "2i", 0.3218, 0.2006, 0.1192], ["H", "2i", 0.4018, 0.3325, 0.6139], ["H", "2i", 0.4772, 0.4257, 0.1076]], "relaxed_in": "r²SCAN+rVV10", "starting_structure": "a measured one from the Crystallography Open Database"}, "ground_state": {"method": "r²SCAN+rVV10", "program": "dft", "energy_above_hull_meV_per_atom": 376, "magnetic_order": "none"}, "notes_on_the_results": {"notes": ["Without the coupling, neither edge is a threefold level that lies clear of the other bands, so no split-off energy is given.", "The remaining notes are on the crystal's structure and ground state.", "The crystal's relaxation moved far from the starting structure.", "Its volume ends 6% smaller and its cell's a ends 7% shorter than in the measured structure from which it began. The calculation leaves out thermal and zero-point expansion."]}, "run_times": {"this_property": ["r²SCAN single point, 2 runs (66 atoms): 10 s (18 k-points) and 26 s (72 k-points) on 16 vCPUs (AMD EPYC).", "r²SCAN single point with band energies, 2 runs (66 atoms, 18 k-points): 30 s (bands at 52 k-points) and 57 s (bands at 111 k-points) on 16 vCPUs (AMD EPYC).", "r²SCAN+SOC single point with band energies (66 atoms, 18 k-points, with a search for the band edges over many further k-points): 35 s on 16 vCPUs (AMD EPYC).", "Together these used 42 vCPU-minutes."]}}